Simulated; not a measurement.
{"formula": "KRh(SO4)2", "space_group": "C2/m", "property": "relaxed structure and formation energy", "method": {"name": "r²SCAN", "program": "dft", "known_error": "On oxides and halides in our tests, it missed measured formation enthalpies by 0.07 eV per atom and volumes by 1% on average. Its competing phases and elements may have used any of our builds. Put on one zero, their energies agreed within 0.13 meV per atom in nine of ten, but about one magnetic run in fifty ended in another state."}, "notes": ["A learned potential took the relaxation's first steps, and DFT finished it. No distortion of lower symmetry was looked for, except any that an order of spins or orbitals brings, so the crystal may be unstable against one.", "The hull is built from a list of measured and predicted phases of these elements, in the same method. Most of those were relaxed by a learned potential and then loosely by DFT, which in a few left the potential's cell as it was.", "In our tests the cohesive energies of 22 transition metals missed by 0.4 eV per atom on average, and a compound carries its elements' errors in proportion.", "A label such as O1 counts that element's sites, in the structure's order.", "The formation energy is relative to bcc K, fcc Rh, orthorhombic S₈ and O₂ molecules.", "Our list of phases has no other structure of this formula, so none was compared.", "In our tests on compounds of Rh, Ir, Pd, Pt or Au with oxygen or a halogen, the gap in r²SCAN was typically 30 to 50% narrower than HSE06's, which may itself be too wide."], "values": {"formation_energy_eV_per_atom": -1.491, "energy_above_hull_meV_per_atom": 0, "cohesive_energy_eV_per_atom": 4.4, "band_gap_eV": 1.85, "gap_is_direct": false, "least_direct_gap_eV": 1.86, "density_g_per_cm3": 3.43, "volume_Å3_per_atom": 13.47, "magnetic_order": "none", "dimensions_of_bonding": 3, "is_polar": false, "nearest_neighbours_Å": {"S–O": 1.44, "Rh–O": 2.02, "K–O": 2.8}, "neighbours": {"K": "10 O (4 at 2.80, 2 at 2.83 and 4 at 3.14 Å)", "Rh": "6 O (2 at 2.02 and 4 at 2.04 Å) [RhO₆ octahedron, angles 85 to 95°]", "S": "4 O (1 at 1.44, 1 at 1.48 and 2 at 1.51 Å)", "O1": "1 S at 1.48 Å and 1 Rh at 2.02 Å (S–O–Rh 135°)", "O2": "1 S at 1.44 Å and 3 K (1 at 2.83 and 2 at 3.14 Å)", "O3": "1 S at 1.51 Å, 1 Rh at 2.04 Å (S–O–Rh 130°) and 1 K at 2.80 Å"}, "shortest_distances_of_other_pairs_Å": {"K–Rh": 3.94}, "lowest_mixture_of_other_formulas": [{"formula": "Rh2(SO4)3", "space_group": "R-3", "share_of_atoms": 0.472, "formation_energy_eV_per_atom": -1.198, "structure_is_from": "OQMD"}, {"formula": "K2S2O7", "space_group": "C2/c", "share_of_atoms": 0.458, "formation_energy_eV_per_atom": -1.808, "structure_is_from": "the Materials Project"}, {"formula": "Rh2O3", "space_group": "Pbcn", "share_of_atoms": 0.069, "formation_energy_eV_per_atom": -0.894, "structure_is_from": "the Materials Project"}], "energy_above_that_mixture_meV_per_atom": -35}, "structure": {"cell": {"a": 7.977, "b": 5.181, "c": 7.874, "beta": 96.44}, "sites": [["K", "2a", 0, 0, 0], ["Rh", "2c", 0, 0, 0.5], ["S", "4i", 0.3783, 0, 0.6963], ["O", "4i", 0.2544, 0, 0.5418], ["O", "4i", 0.3109, 0, 0.8591], ["O", "8j", 0.0107, 0.2659, 0.3111]], "relaxed_in": "r²SCAN", "before_relaxation": {"source": "a calculated one, made by putting other elements into a structure from the Materials Project or the Crystallography Open Database and relaxing it with the learned potential PET-OMat", "space_group": "C2/m", "cell": {"a": 8.196, "b": 5.202, "c": 8.02, "beta": 94.99}, "sites": [["K", "2a", 0, 0, 0], ["Rh", "2c", 0, 0, 0.5], ["S", "4i", 0.3696, 0, 0.696], ["O", "4i", 0.2486, 0, 0.5464], ["O", "4i", 0.3047, 0, 0.8592], ["O", "8j", 0.0217, 0.2646, 0.313]]}}, "notes_on_the_results": {"notes": ["Through its 6 O, Rh shares corners with 6 S. Through its 4 O, S shares corners with 3 Rh. That count leaves out K.", "The relaxed crystal is itself among the listed phases, one from Alexandria.", "No moments survive from a start with parallel spins.", "The band gap is indirect, from the zone-boundary point k = (0.5, 0.5, −0.5) to the zone-boundary point k = (0.5, 0.5, 0). The least direct gap lies at the zone-boundary point k = (0.5, 0.5, −0.5). Here k is in the reciprocal axes of the conventional cell."]}, "run_times": {"relaxation_and_ground_state": ["The learned potential PET-MAD, first guess at the structure, which DFT may not use (12 atoms): 13 s on 4 vCPUs (AMD EPYC).", "r²SCAN single point, 2 runs (12 atoms): 10 s (64 k-points, spin-polarised) and 13 s (256 k-points) on 4 vCPUs (Intel Xeon).", "r²SCAN relaxation (12 atoms, 64 k-points, 6 steps): 14 s on 4 vCPUs (Intel Xeon).", "r²SCAN single point with band energies (12 atoms, 64 k-points, bands at 125 k-points): 4 s on 16 vCPUs (AMD EPYC).", "r²SCAN single point with band energies (12 atoms, 64 k-points, bands at 56 k-points): 10 s on 4 vCPUs (Intel Xeon).", "Together these used 5.1 vCPU-minutes."]}}